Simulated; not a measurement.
{"formula": "Cs2Te2", "space_group": "Pbam", "property": "point defect", "of": {"defect": "As on Te's site"}, "method": {"name": "r²SCAN+rVV10 supercell at one k-point, searched from several starting structures in PBEsol, corrected for its size, and set against HSE06's band edges", "program": "VASP 6.6.1, with our DFT code for the band edges and the permittivity, and pydefect 0.10.1 for the correction", "known_error": "Twenty-four acceptors' levels were 0.26 eV from measured ones on average, and mostly too deep; formation energies were 0.5 eV off for Schottky and Frenkel pairs, nearly all in halides, and a like calculation of neutral oxygen vacancies was 0.8 eV off."}, "notes": ["Charges from +1 to −1 were calculated, in a supercell of 48 atoms whose images lie 12.1 Å apart. There, at one mean-value k-point, away from Γ, VASP relaxed eleven defect structures with PBEsol, and then, with r²SCAN+rVV10, the best at each charge that the defect held. A relaxation stops, often at its first step in the second functional, once it is predicted to gain under 4 meV more in the first or 8 meV in the second, and that gain is counted. One that runs out of steps may have up to 50 meV left. The size correction (after Kumagai and Oba) uses a static permittivity of 6.8 to 9.4 by axis.", "The remaining notes are on the crystal's structure and ground state.", "The gap in r²SCAN+rVV10 is typically 20 to 30% too narrow, by our tests."], "caution": "Some of these results are doubtful; see the notes after them.", "structure": {"cell": {"a": 6.075, "b": 11.538, "c": 4.993}, "sites": [["Cs", "4g", 0.1645, 0.1379, 0], ["Te", "4h", 0.1374, 0.4024, 0.5]], "relaxed_in": "r²SCAN+rVV10", "starting_structure": "a calculated one from the Materials Project"}, "values": {"host_band_gap_eV": 1.83, "stable_charges": [1, 0, -1], "transition_levels": [{"charges": "+1/0", "above_valence_band_eV": 0.1, "below_conduction_band_eV": 1.73}, {"charges": "0/-1", "above_valence_band_eV": 0.93, "below_conduction_band_eV": 0.9}], "formation_energy_with_fermi_level_at_valence_band_top_eV": {"+1": 0.74, "0": 0.84, "-1": 1.77}, "formation_energy_with_fermi_level_in_mid_gap_eV": 0.84, "growth_for_these_energies": {"favours_the_defect": "most", "chemical_potentials_from_elements_at_0_K_eV": {"As": -0.04, "Te": -0.59}, "in_equilibrium_with": ["solid Cs₅Te₃ from the Materials Project", "solid CsAs₂Te (structure by analogy)"]}, "unpaired_electrons": {"+1": null, "0": 1, "-1": 0}, "capture_of_a_carrier": {"charge_before": -1, "captures": "hole", "zero_phonon_line_eV": 0.93, "relaxation_energy_eV": 0.31, "mean_phonon_energy_meV": 12, "huang_rhys_factor": 25.4, "classical_barrier_to_nonradiative_capture_eV": 0.31, "emission_peak_if_radiative_eV": 0.62, "emission_width_at_300_K_eV": 0.3}}, "ground_state": {"method": "r²SCAN+rVV10", "program": "our DFT code", "energy_above_hull_meV_per_atom": 0, "magnetic_order": "none"}, "notes_on_the_results": {"notes": ["Aligned by the mean electrostatic potential, HSE06's valence-band top lies 0.29 eV below r²SCAN+rVV10's, and its conduction-band bottom 0.25 eV above r²SCAN+rVV10's, whose gap is 1.29 eV with the supercell's settings. These values leave out spin–orbit coupling, which narrows the ground state's gap by 0.06 eV. Unless it is said below, a deep level stays put while those edges move, so its depth changes by that edge's shift.", "At a charge of −1, it has 2 Te at 2.65 to 2.74 Å, where Te had 1 Te at 2.80 Å, and lies 0.8 Å off the site, and one Te atom has moved 1.1 Å towards the defect's site. At a charge of 0, with one unpaired electron and 56% of the atoms' spin on one As, it has 2 Te at 2.57 to 2.66 Å, where Te had 1 Te at 2.80 Å, and lies 1.0 Å off the site, and one Te atom has moved 1.0 Å towards the defect's site. At a charge of +1, with two unpaired electrons and 59% of the atoms' spin on one As, it has 1 Te at 2.50 Å, where Te had 1 Te at 2.80 Å.", "At a charge of −1 the defect can capture a hole from the valence-band top, which frees 0.93 eV. The atoms then move, by 6.4 amu^½ Å in mass-weighted distance, and give 0.31 eV to phonons, so the emission peaks at 0.62 eV. Of that relaxation, 0.10 eV is the correction for the cell's size, mostly for the ions' polarisation beyond it. The motion and its forces are only those within the cell. By the forces that set off that motion, the phonons' mean energy is 12 meV, and so the Huang–Rhys factor is 25. That makes the band 0.14 eV wide at half its height in the cold, and 0.30 eV at 300 K. The two states' parabolas cross 0.31 eV up, which is the classical barrier to capture without light. Any error in HSE06's gap passes into these energies. Stiff modes rule the phonons' mean energy, so the Huang–Rhys factor is a lower bound. In our tests in GaN, this method's emission peaks were 0.15 to 0.9 eV too low.", "The spin isn't settled, since with no unpaired electrons the charge of +1 lies only about 0.08 eV higher than with two.", "With the Fermi level less than 0.06 eV below the conduction-band bottom its energy is below zero, so it would form until it had pushed the Fermi level back.", "The level (+1/0) lies inside r²SCAN's own valence band, and would leave the gap if it moved with that edge to HSE06's. The level (+1/0) lies so near the valence-band top that the charge +1 may not be stable. Each charge's spin was chosen at a k-point that splits degenerate levels, and in PBEsol unless another came close there, so a higher one may be the true one. Only the nearest neighbours are listed, so longer bonds may be left out.", "The remaining notes are on the crystal's structure and ground state.", "Only estimates put some other structures of this formula higher, so one may still be lower. They rest on stored DFT results in our DFT code's r²SCAN and VASP's r²SCAN, shifted by a fit to the scale of our DFT code's r²SCAN+rVV10. Only the shift depends on structures that a learned potential relaxed."]}, "run_times": {"this_property": ["Our DFT code, r²SCAN single point, 2 runs (8 atoms): 5 s (24 k-points) and 7 s (120 k-points) on 4 vCPUs (AMD EPYC 9R45).", "Our DFT code, r²SCAN single point with band energies, 4 runs (8 atoms): from 5 s (24 k-points, bands at 17 k-points) to 22 s (24 k-points, bands at 71 k-points) on 4 vCPUs, summing to 65 s.", "Our DFT code, HSE06 single point with band energies (8 atoms, 64 k-points, bands at 3 k-points): 1.8 min on 32 vCPUs (AMD EPYC).", "Our DFT code, r²SCAN DFPT Γ-point phonons, permittivity and Born charges with their ground state (8 atoms, 64 k-points, further k-points of its own for the field's response): 3.8 min on 4 vCPUs (Intel Xeon 6975P-C).", "pydefect, finite-size charge corrections, 12 runs: 1 to 3 s each on 4 vCPUs (AMD EPYC), summing to 24 s.", "Its runs, timed or not, include those on the perfect crystal, and any on an element, but not those behind its hull of competing phases."]}}